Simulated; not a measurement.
{"property": "adsorption energy", "adsorbate": "MoOCl4", "adsorbate_name": "tetrachlorooxomolybdenum", "adsorbate_formula": "Cl4MoO", "surface": "TiN(111), with a full layer of O in the places of the next N, and H on one O in three", "series": ["Adsorption of compounds of Mo on TiN(111), with a full layer of O in the places of the next N, and H on one O in three, changing the ligands", "Adsorption of MoOCl4 on the metals, nitrides and oxides that meet in selective deposition, changing the surface", "Adsorption of MoOCl4 on TiN(111), changing how the surface is ended"], "definition": "The energy of the slab with one adsorbate, less those of the relaxed clean slab and the free adsorbate, so that a negative one means binding. It has no zero-point, thermal or spin–orbit term.", "method": "Plane-wave PAW DFT, with a dipole correction and Gaussian smearing of 0.2 eV, extrapolated to none. r²SCAN+rVV10 relaxed the slabs at a cutoff of 570 eV with a shifted 2×2 mesh, and their energies are single points with a shifted 3×3 mesh. rev-vdW-DF2 and vdW-DF2 each relaxed the lowest structure and its references again, with no search of its own (so a looser form may be lower in it) and with the slab scaled to its own lattice, at 510 eV (570 for vdW-DF2). The free adsorbate is in a box, at Γ with 0.01 eV of smearing. The DFT code's cutoffs are the middle of a smooth edge, and its single points have its search for lower electronic states. Its runs with the adsorbate are spin-polarised, with a free moment.", "slab": "The slab was cut from the bulk crystal, with 7 atomic layers, of which 4 are Ti. The lowest 3 are held at the bulk's places. A held layer of O covers its back. Its cell has 48 Ti, 36 N, 24 O and 4 H, and one adsorbate on one side, which is 1.08 per nm².", "search": "The learned potential PET-MAD with D3 and another learned potential proposed poses from 208 starts and 48 further moves. DFT took a few steps in 10 trials, and went on to relax 3. The search was for the whole molecule, and didn't look for its reactions, whose products may lie much lower. Starts were put in contact, so a barrier may lie between the gas and a structure here.", "known_errors": "This sort of face wasn't checked against measurements. On others r²SCAN+rVV10 mostly bound small adsorbates too strongly, with mean errors of 23% for atoms, radicals and CO on bare metals, 31% for other molecules there and 41% on bare conducting compounds. Against the RPA on its own structures, on Cu, Ru, Mo and TiN, r²SCAN+rVV10 bound molecules more strongly by 0.42 eV on average (44%, in 38 cases), and atoms and radicals by 0.45 eV (12%, in 17). rev-vdW-DF2 did so by 21% and 13%. In 70 random cases, two searches that were at least as thorough as this one differed by over 0.05 eV in five (by up to 1.2 eV, or about 50%), and in a sixth only one of them found a minimum with the molecule whole. So a lower structure is missed in a few per cent or more. In 25 cases, 1.3 to 2 times the area moved the energy by 0.02 eV on average (1%), and 0.19 at most. On ten metallic faces two more held layers moved CO's and O's energies by 0.06 eV on average (2%), and by 0.13 at most.", "notes": ["The full, ordered layer is an idealised ending."], "adsorption_energy_eV": {"r²SCAN+rVV10": -2.18, "rev-vdW-DF2": -1.42, "vdW-DF2": -2.21}, "in_r²SCAN+rVV10": {"geometry": {"about": "A bond here is a distance within 0.4 Å of the sum of two covalent radii, or 0.3 Å with H.", "binding": "Its O is bonded to 1 Ti of the surface; 2 of its Cl are each bonded to 1 Ti of the surface. It accepts 1 hydrogen bond. Within the slab 3 Ti–N bonds opened.", "bonds_to_the_surface": {"adsorbate O (which had bonds to 1 Mo) to surface Ti (which had 3 N and 3 O among its neighbours)": {"ang": [1.91], "bond_index_ICOBI": [0.76]}, "adsorbate Cl (which had bonds to 1 Mo) to surface Ti (which had 3 N and 3 O among its neighbours)": {"ang": [2.39, 2.55], "bond_index_ICOBI": [0.54, 0.35]}}, "hydrogen_bonds_ang": [{"surface O–H···O": 1.61}], "height_of_its_lowest_O_over_the_outermost_O_ang": 2.06, "its_most_changed_bonds_free_and_adsorbed_ang": {"Mo–Cl": [[2.289, 2.61], [2.289, 2.365], [2.289, 2.267], [2.289, 2.288]], "Mo–O": [[1.651, 1.865]]}, "largest_move_in_the_slab_but_for_H_ang": {"Ti": 2.21}, "shortest_distance_to_its_periodic_images_ang": 5.94}, "parts_of_the_energy_eV": {"straining_the_slab": 4.7, "straining_the_adsorbate": 1.78, "between_its_periodic_images_without_the_slab": -0.01, "joining_the_two_in_those_shapes": -8.65}, "rVV10's_term_within_the_whole_eV": -0.33, "bader_charges_e": {"net_on_the_adsorbate's_atoms": -1.44, "at_its_closest_bonds_before_and_after": {"adsorbate O (which had bonds to 1 Mo)": [-0.65, -1.04], "adsorbate Cl (which had bonds to 1 Mo)": [-0.44, -0.62], "surface Ti (which had 3 N and 3 O among its neighbours)": [1.99, 2.03]}}, "dipole_of_the_free_adsorbate_debye": 0.21, "work_function_clean_and_covered_eV": [3.53, 5.68], "d_band_centre_of_the_clean_site_from_the_fermi_level_eV": {"Ti": 0.76}, "moments_muB": {"free_adsorbate": 0.0, "clean_slab": 0.0, "slab_with_the_adsorbate": 1.0, "of_which_on_the_adsorbate_by_hirshfeld": 1.23}, "vibrations": {"about": "Harmonic and unscaled. The slab is fixed but for atoms bonded to the adsorbate (unless 6.5 or more times as heavy as their partner), so some modes are partly the slab's. The zero-point change is with all of it fixed. The adsorbed list has only modes with over 12% of their kinetic energy on the adsorbate. Modes against the surface are rough, and those under 100 cm⁻¹ aren't listed.", "free_per_cm": [1054, 408, 406, 394, 307, 260, 259, 224, 175, 158, 157], "adsorbed_per_cm": [735, 485, 418, 382, 353, 341, 279, 260, 241, 208, 175, 171, 150, 134, 127, 117], "change_of_zero_point_energy_on_adsorption_eV": 0.01}, "other_relaxed_structures": [{"binding": "No atom of it is within bonding distance of the surface. It accepts 3 hydrogen bonds.", "spin": "Unlike the main structure, this one was calculated without spin, and wasn't tested for a magnetic state."}, {"binding": "Its Mo is bonded to 1 Ti of the surface; 2 of its Cl are each bonded to 1 Ti of the surface. It accepts 2 hydrogen bonds. Within the slab 3 Ti–N bonds opened.", "closest_bonds": ["adsorbate Mo (which had bonds to 4 Cl and 1 O) to surface Ti (which had 3 N and 3 O among its neighbours), 2.87 Å", "adsorbate Cl (which had bonds to 1 Mo) to surface Ti (which had 3 N and 3 O among its neighbours), 2.39 Å"], "spin": "Unlike the main structure, this one was calculated without spin, and wasn't tested for a magnetic state.", "energy_from_the_same_zero_eV": -1.84}], "structure": {"about": "In Å, from the slab's nearest atom, with z along the outward normal.", "cell_ang": [[10.347, 0.0, 0.0], [-5.174, 8.961, 0.0], [0.0, 0.0, 31.0]], "adsorbate": ["Mo -0.71 2.10 2.58", "O -0.66 1.03 1.05", "Cl -0.34 4.25 1.67", "Cl 1.48 1.86 3.17", "Cl -3.14 2.64 1.79", "Cl -1.70 1.39 4.49"], "nearest_atoms_of_the_slab": ["H 0.00 0.00 0.00", "Ti -1.42 2.52 0.14", "O 0.14 -0.23 -0.96", "O -2.45 1.27 -0.99", "O 0.14 2.77 -1.00", "H -2.77 4.76 -0.01", "O 0.13 5.75 -1.07", "O -2.48 4.31 -0.82", "O -5.03 2.77 -1.07", "H 2.67 4.24 0.02", "Ti -1.63 -0.15 -2.08", "Ti 0.96 1.35 -2.09", "H -5.03 -0.19 0.02", "N -3.36 2.78 -3.29", "N -0.69 1.21 -3.30", "N -0.72 4.30 -3.29"]}}, "as_the_other_functionals_relaxed_it": {"rev-vdW-DF2": {"lattice_longer_by_percent": 0.1, "bond_from_its_O_to_Ti_ang": 1.97}, "vdW-DF2": {"lattice_longer_by_percent": 2.5, "bond_from_its_O_to_Ti_ang": 1.95}}, "orbital_levels_from_the_vacuum_eV": {"about": "An empty level within 1.2 eV of the vacuum is left out.", "r²SCAN+rVV10": {"free_adsorbate": {"highest_filled": -7.88, "lowest_empty": -6.22}}}, "runs_below": "They are those on the slab with its adsorbate, and any that ran out of memory. The references' had like inputs, and are left out with their warnings. The first steps were stopped after six on purpose, which the DFT code can call a failure.", "run_times": ["relaxations with a learned potential, and not DFT (118 atoms): 27 s on one shared H100.", "search for poses with the learned potential PET-MAD-S 1.6.0 and D3 (118 atoms): 827 s on 16 vCPUs (Intel Xeon).", "r²SCAN+rVV10 first steps from several poses in the DFT code, 3 runs (118 atoms): 355 to 748 s each on 8 vCPUs (AMD EPYC).", "r²SCAN+rVV10 relaxation, 3 runs (118 atoms): 215 to 924 s each on 8 vCPUs (AMD EPYC).", "r²SCAN+rVV10 forces at displaced structures, for vibrations, in the DFT code (118 atoms): 2,924 s on 8 vCPUs (AMD EPYC).", "r²SCAN+rVV10 single point (118 atoms): 1,656 s on 16 vCPUs (AMD EPYC).", "run in the DFT code that needed more memory: 639 s on 16 vCPUs (AMD EPYC).", "r²SCAN+rVV10 single point (118 atoms): 636 s on 32 vCPUs (AMD EPYC).", "r²SCAN+rVV10 single point, 2 runs (118 atoms): 683 to 694 s each on 8 vCPUs (AMD EPYC).", "run in the DFT code that needed more memory, 3 runs: 219 to 480 s each on 8 vCPUs (AMD EPYC).", "rev-vdW-DF2 relaxation (118 atoms): 696 s on 8 vCPUs (AMD EPYC).", "rev-vdW-DF2 single point (118 atoms): 332 s on 16 vCPUs (AMD EPYC).", "vdW-DF2 relaxation (118 atoms): 536 s on 16 vCPUs (AMD EPYC).", "vdW-DF2 single point (118 atoms): 496 s on 16 vCPUs (AMD EPYC).", "r²SCAN+rVV10 forces at displaced structures, for vibrations, in the DFT code (118 atoms): 3,731 s on 16 vCPUs (AMD EPYC)."]}